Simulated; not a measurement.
{"material": "amorphous SiO₂/largely crystalline HfO₂ with an oxide layer of 50% Bi and 50% Sc, at 3.6×10¹⁴ cations/cm²", "family": "thinner and thicker dipole layers between amorphous silica and largely crystalline hafnia", "design": {"dopant": "Sc", "codopant": "Bi", "share": 50, "cations": 4}, "added_cations_1e14_per_cm2": {"Bi": 1.81, "Sc": 1.81}, "method": "Learned potentials made this structure. NEP89 quenched the two films, and PET-MAD relaxed them, and then, with every mass set to 25 u, melted the middle of the stack at 5000 K, held it at 3200 K for 4.5 ps, cooled it to 1400 K in 9 ps and then to 100 K, and relaxed it. r²SCAN in our DFT code at 500 eV (PAW, Γ point, dipole correction) then relaxed it for up to 12 steps, towards 0.12 eV/Å. Atoms tagged 0 stayed where the potentials put them, and those tagged 2 moved as one body. The undoped stacks' and crystalline oxides' values were calculated beforehand in our DFT code, with the same PAW files. A threshold shift is the vacuum step of a blank, which is the same stack with a layer of HfO₂, less this stack's. The blank's layer has as many cations as this one. What HSE06 adds to the blank is taken from a blank with eight. No cell was tested for whether bonds still join the silica to the hafnia.", "check_against_measurements": {"summary": "At these doses this method failed its check, on La, Al and Y. With 4 cations their shifts from the blank were 0.165 V off (root mean square), where predicting no shift gives 0.166, and with 12 they were 0.37 V off, against 0.29. From the stack with no layer, which wasn't the check's zero, they were 0.05 and 0.20 V off. At both doses the three came out in the measured order, and differences between them were 0.04 and 0.31 V off, against 0.26 and 0.47 for predicting none. The measured values were interpolated or scaled from other doses. The other elements, and the gap, thickness and energy, are unchecked.", "properties": {}}, "limits": "There is no silicon channel, gate metal or fixed charge, and the layer was put at the interface by hand. The potentials have no explicit long-range electrostatics. PET-MAD's energies favour large dipoles more than r²SCAN's do, so it probably exaggerates differences between layers. The slab's free faces can set its gap. The melt's height is fixed by an assumed volume for each oxide, which the added thickness mostly repeats.", "zero_of_the_shifts": "The blank only adds HfO₂ to HfO₂, which should shift nothing, yet its vacuum step lies 0.21 ± 0.05 V from that of the stack with no layer, for an unknown cause. So the zero of these shifts is unsure by about that much, and those from the blank were mostly more negative than the measured ones.", "cells": 126, "threshold_shift_V": {"mean": -0.332, "standard_error": 0.062}, "added_thickness_angstrom": {"mean": 1.365, "standard_error": 0.026}, "slab_gap_r2SCAN_plus_HSE06_opening_eV": {"mean": 4.751, "standard_error": 0.045}, "energy_per_cation_from_crystalline_oxide_eV": {"mean": -0.22, "standard_error": 0.058}, "single_cells_shifts_V": [-0.67, 0.46, 0.27, -0.15, 0.84, 0.12, 0.26, 0.2, -0.12, -0.5, -0.3, -0.85, -0.6, -0.08, 0.04, 0.17, -0.03, -2.63, -0.26, 0.06, -1.28, -1.52, 0.25, -0.46, -0.94, -0.69, -1.12, -0.54, 0.12, 0.34, -0.31, -1.1, -0.48, -0.3, -1.1, -1.28, 0.61, 0.55, -0.12, 0.81, 0.05, -0.3, -0.77, 0.4, -0.09, -0.31, -0.23, -1.24, 0.69, -1.21, -1.82, 0.87, 0.2, 0.13, -0.16, -0.74, -0.35, -0.85, -0.41, -0.61, -0.22, -1.26, -0.45, -0.38, -1.26, -0.59, 0.12, 0.64, 0.22, -0.2, -0.17, 0.4, -0.41, -0.57, -2.16, 0.21, -0.54, -1.83, -0.53, 0.14, 0.15, 0.05, -0.32, -0.5, -0.06, -0.51, -0.41, 0.39, -0.45, -0.16, -0.99, -0.42, 0.37, -1.3, 0.14, 0.15, -0.34, -0.87, -0.8, -1.3, -1.2, 0.39, -0.31, 0.33, -0.38, 0.09, -0.48, 0.12, 0.0, 0.93, -1.08, -0.77, -0.19, -0.52, 0.27, -1.03, 0.1, -0.62, -1.58, -0.57, -0.0, -0.08, -2.73, 0.51, 0.74, 1.27], "report": "Means over 126 cells, each ± its standard error. Learned potentials melted, quenched and relaxed them, and r²SCAN relaxed their middles further.\nLeft out: 2 because the gap was under 0.2 eV.\nThreshold shift from the blank: −0.33 ± 0.06 V. Single cells scatter by 0.69 V, with quartiles of −0.66, −0.30 and +0.14 V.\nThat is a dipole of −0.24 ± 0.05 D for each added cation, counted positive where the hafnia's side is positive.\nFrom the stack with no layer, the shift would be −0.12 ± 0.06 V. At this dose that zero came nearer the measurements, on the three elements that were compared.\nFormal ionic charges on the same atoms, with no electronic screening, would give −1.76 ± 0.34 V from the blank.\nIn 4 of the cells, HSE06 at fixed atoms moves the shift by −0.03 ± 0.02 V. That isn't included.\nNo measured shift was compared for Bi.\nMeasured with Sc alone, in other stacks: −0.05 V for a whole film of its oxide, with fixed charge taken out (Adachi et al., ECS Transactions 11(4), 157, 2007).\nBi: effective coordination number 3.4, with Bi–O bonds of 2.17 Å. Of its oxygens, 45% also bind Si and 60% Hf. Its depths have a standard deviation of 1.7 Å.\nSc: effective coordination number 4.7, with Sc–O bonds of 2.06 Å. Of its oxygens, 44% also bind Si and 68% Hf. Its depths have a standard deviation of 1.7 Å.\nAgainst the stack with no layer, Si–O–Si bridges change by −1.4 ± 0.2 a cell, and oxygens on just one Si by +2.9 ± 0.4. Against the blank, whose HfO₂ itself opens about two bridges, they change by +0.1 ± 0.2 and −0.1 ± 0.4.\nThickness added to the stack with no layer: +1.37 ± 0.03 Å. The melt was held 1.32 Å taller, by an assumed 36.4 Å³ for each added cation with its oxygen, so this thickness mostly repeats an input.\nGap of the whole slab: 4.75 ± 0.05 eV, against 5.13 in the blank. It is r²SCAN's mean of 3.71 eV, plus the 1.04 eV that HSE06 adds in 4 of the cells.\nIn r²SCAN the highest filled state lies 93% on O, with 32% in the two unmelted outer layers. In r²SCAN the lowest empty state lies 42% on O, 36% on Bi, 16% on Hf, with 16% in the two unmelted outer layers. A state's shares are as our DFT code divides it among the atoms, and another division would give other shares.\nEnergy to take in a cation from Bi₂O₃ (space group 14, relaxed in r²SCAN in VASP) and Sc₂O₃ (space group 206, relaxed in r²SCAN in VASP): −0.22 ± 0.06 eV. It includes what the fast quench leaves in the glass.\nThe blank's layer has as many cations as this one. What HSE06 adds to the blank is taken from a blank with eight. No cell was tested for whether bonds still join the silica to the hafnia.\nr²SCAN's root mean square force on the melted atoms was 0.16 eV/Å before it relaxed them. The largest force left in a cell has a median of 0.10 eV/Å, and is at most 2.54.", "run_times": ["melt and quench of 2 cells with the learned potential PET-MAD, 64 runs (154 atoms): 2,175 to 4,203 s each on 4 vCPUs (AMD EPYC, Intel Xeon).", "r²SCAN relaxation in our DFT code, 128 runs (154 atoms): 75 to 1,168 s each on 16 vCPUs (AMD EPYC, Intel Xeon).", "HSE06 single point in our DFT code, 4 runs (154 atoms): 345 to 671 s each on 16 vCPUs (AMD EPYC, Intel Xeon)."]}